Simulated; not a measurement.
{"formula": "Rh2Ga", "space_group": "Pnma", "property": "plasma frequency and Fermi velocity", "method": {"name": "r²SCAN", "program": "The DFT code and BoltzTraP2 26.3.1", "known_error": "In our tests on 28 metals, its plasma frequencies missed the measured ones by 13% in the median and were mostly too high, most of all in the magnets Fe and FeSn, at 1.7 and 2.6 times the measured."}, "notes": ["BoltzTraP2 interpolated the bands from 546 irreducible k-points. The sums over the Fermi surface are at 300 K, without spin–orbit coupling. The plasma frequency is Drude's, unscreened. All electrons are taken to have one mean free path λ, which isn't calculated. Correlations that make electrons heavier are left out."], "values": {"plasma_frequency_eV": 3.3, "rms_fermi_velocity_1e5_m_per_s": 3.07, "resistivity_times_mean_free_path_1e-16_ohm_m2": 14.7, "lowest_plasma_frequency_eV": 2.45, "highest_plasma_frequency_eV": 3.92, "resistivity_times_mean_free_path_along_best_axis_1e-16_ohm_m2": 10.9, "resistivity_times_mean_free_path_along_worst_axis_1e-16_ohm_m2": 24.4}, "structure": {"cell": {"a": 5.254, "b": 4.109, "c": 7.636}, "sites": [["Rh", "4c", 0.0306, 0.25, 0.2222], ["Rh", "4c", 0.1753, 0.25, 0.568], ["Ga", "4c", 0.1928, 0.25, 0.9005]], "relaxed_in": "r²SCAN", "starting_structure": "a calculated one from the Alexandria database"}, "ground_state": {"method": "r²SCAN", "program": "dft", "energy_above_hull_meV_per_atom": 0, "magnetic_order": "none"}, "notes_on_the_results": {"notes": ["The plasma frequency is 3.92 eV along a, 3.37 along b and 2.45 along c, with a root mean square of 3.30. On their own k-mesh, these sums have 0.61 states per eV and atom at the Fermi level.", "The resistivity times λ is 10.9 × 10⁻¹⁶ Ω m² along a, 14.1 along b and 24.4 along c, with a harmonic mean of 14.7."]}, "run_times": {"this_property": ["r²SCAN single point with band energies, 5 runs (12 atoms, 280 k-points): from 10 s (bands at 90 k-points) to 17 s (bands at 210 k-points) on 16 vCPUs, summing to 67 s.", "BoltzTraP2, band interpolation and Boltzmann transport, 3 runs (12 atoms, 10 bands): from 4 s (90 irreducible k-points) to 4 s (546 irreducible k-points) on 4 vCPUs (AMD EPYC), summing to 12 s.", "Together these used 19 vCPU-minutes."]}}